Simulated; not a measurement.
{"formula": "Ba2Pd4BiAs3", "space_group": "P-4m2", "property": "optical response and colour of a metal", "method": {"name": "r²SCAN", "program": "dft", "known_error": "In our tests on 21 metals, its reflectance near 633 nm missed the measured one by 4 percentage points in the median, but by 19 to 28 in copper, TiN and AuAl₂, and in an earlier test by 38 in VN."}, "notes": ["The spectrum is that of independent particles, without local fields or spin–orbit coupling. The free electrons' damping isn't calculated, but taken as 0.1 eV. The transitions between bands are smeared by 0.1 eV, and their lifetimes, which would smooth peaks and dips, are left out.", "A reflectance is a flat surface's at normal incidence, and the colour is that of its mirror reflection in daylight. They and ε are means over polarisations. The film is free-standing and has that mean ε, and the sunlight is AM1.5G. The sphere is far smaller than the wavelength, and a value for a range is a mean over photon energy. The dip is the lowest clear local minimum from 390 to 750 nm, and its place is only rough.", "The lowest plasmon is taken as the first energy at which ε₁ rises through zero with an ε₂ under 2, or under 5 if that zero is sharp. The strongest peak of energy loss can lie far higher. Over 8 eV ε₁ often grazes zero, so the plasmon can be many eV wide, and another zero could have counted. Its energy hasn't been tested against measurement."], "values": {"unscreened_plasma_energy_of_free_electrons_eV": 3.58, "least_unscreened_plasma_energy_over_polarisations_eV": 1.77, "polarisation_of_plasmon_and_onset": "across c", "lowest_plasmon_eV": 12.38, "interband_onset_eV": null, "reflectance_percent": {"450 nm": 25, "550 nm": 39, "633 nm": 58, "650 nm": 60}, "permittivity_at_633_nm": {"ε1": -5.5, "ε2": 7.1}, "dip_in_reflectance": {"wavelength_nm": 470, "reflectance_percent": 22}, "interband_ε2": {"0.5 eV": 87, "0.75 eV": 36, "1 eV": 30, "1.25 eV": 19, "1.5 eV": 13, "2 eV": 6.5, "3 eV": 7.4, "5 eV": 7.6}, "plasmonic_quality_−ε1/ε2_at_633_nm": 0.78, "colour_CIELAB": {"L*": 70, "a*": 13, "b*": 22, "C*": 25}, "sunlight_absorbed_by_an_opaque_piece_percent": 43, "daylight_through_a_10_nm_film_percent": 58, "width_of_hyperbolic_range_eV": 0.0, "absorption_of_a_small_sphere_in_water_um2_per_um3": {"400 to 700 nm": 27, "700 to 1350 nm": 7.1}, "mean_interband_ε2_from_800_to_2500_nm": 32}, "structure": {"cell": {"a": 4.595, "c": 10.593}, "sites": [["Ba", "2g", 0, 0.5, 0.2374], ["Pd", "1a", 0, 0, 0], ["Pd", "1b", 0.5, 0.5, 0], ["Pd", "2g", 0, 0.5, 0.6401], ["Bi", "1c", 0.5, 0.5, 0.5], ["As", "1d", 0, 0, 0.5], ["As", "2g", 0, 0.5, 0.8818]], "relaxed_in": "r²SCAN", "starting_structure": "a calculated one from the Alexandria database"}, "ground_state": {"method": "r²SCAN", "program": "dft", "energy_above_hull_meV_per_atom": 46, "magnetic_order": "none"}, "notes_on_the_results": {"notes": ["The free electrons' plasma energy is 3.58 eV (4.2 across c and 1.8 along c). The plasmon is given for light polarised across c, where the crystal conducts best. That polarisation's ε₁ first rises through zero at 2.47 eV, but with an ε₂ of 5.5 that is too damped to count as a plasmon. The lowest zero that is sharp, or has little loss, is the plasmon at 12.38 eV.", "Up to 8 eV, the mean ε₂ of the transitions between bands has local peaks of 9.4 at 3.2 eV and 6.8 at 7.2 eV. For light polarised across c, the ε₂ of the transitions between bands is already over 1 at 0.3 eV, the lowest energy that is looked at, so no onset is given. A clear window, in which it stays under 1 just above the plasmon, is looked for only where the plasmon lies under 5 eV.", "Between 0.5 and 5 eV, a small sphere of it in water absorbs with its most prominent peak at 2.21 eV, where its cross-section for each volume is 42 μm² per μm³ and ε is −1.4 + 4.3i for the polarisation that absorbs most. By 5 eV that cross-section has risen further, to 50. The sphere's plasmon needs ε₁ near −3.5 and a small ε₂.", "From 5.66 eV to 6.25 eV, ε₁ is negative for one polarisation and positive for another, and that is the widest of several such stretches. But to count as hyperbolic it has to be larger in size than ε₂ in both, and no such range is 0.05 eV wide. Within that stretch it comes nearest at 5.89 eV, where ε is 0.89 + 5.9i across c and −1.1 + 7.0i along c."]}, "run_times": {"this_property": ["r²SCAN single point with independent-particle optics (10 atoms, 256 k-points, 128-point k-mesh for the optics, 172 bands, k·p interpolation between the k-points): 2.6 min on 4 vCPUs (AMD EPYC)."]}}